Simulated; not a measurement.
{"formula": "NiIn3Sn", "space_group": "C2/m", "property": "Mössbauer parameters", "of": {"nucleus": "119Sn"}, "method": {"name": "r²SCAN", "program": "dft", "known_error": "In our tests its isomer shifts missed 27 measured ones by 0.12 mm/s on average, and its splittings were typically a quarter off, and too large for tin(II)."}, "notes": ["The parameters are for atoms at rest. Velocities are for the γ ray of 23.87 keV. The splitting has the sign of eQVzz, for the excited level's tabulated quadrupole moment Q of −132 mb (Stone, IAEA, INDC(NDS)-0833, 2021).", "The isomer shift is against CaSnO₃ or SnO₂, from the density at the nucleus by a straight line that is fitted to the measured shifts of 27 sites. How well it ranks similar crystals hasn't been tested.", "Spin–orbit coupling is left out, which can move the gradients at and beside In and Sn. In our tests it moved some heavy elements' by next to nothing, and Bi's in Bi₂Se₃ by over half.", "The remaining notes are on the crystal's structure and ground state.", "r²SCAN puts grey tin, the reference for Sn, about 0.1 eV per atom too far below white tin, the metal (against the real difference in Mehl et al., arXiv:2010.07168). So a metal's formation energy can be about 0.1 eV too high for each Sn atom, as our fit to measured intermetallics also finds, with a wide scatter. That changes its energy above the hull only where elemental Sn is a competing phase."], "values": {"sites": {"Sn": {"isomer_shift_mm_per_s": 2.39, "quadrupole_splitting_mm_per_s": -1.01, "Vzz_1e21_V_per_m2": 11.7, "asymmetry": 0.5, "Vzz_axis": "along b"}}}, "structure": {"cell": {"a": 10.578, "b": 8.224, "c": 6.61, "beta": 128.07}, "sites": [["Ni", "4i", 0.2421, 0, 0.1212], ["In", "4i", 0.4519, 0, 0.6676], ["In", "8j", 0.2436, 0.3065, 0.2122], ["Sn", "4i", 0.0588, 0, 0.2761]], "relaxed_in": "r²SCAN", "starting_structure": "a calculated one from the Alexandria database"}, "ground_state": {"method": "r²SCAN", "program": "dft", "energy_above_hull_meV_per_atom": 102, "magnetic_order": "none"}, "notes_on_the_results": {"notes": ["By Löwdin's projections, Sn's valence shell holds 1.50 s and 2.46 p electrons, of which the p orbital along the axis of Vzz holds 0.76 electrons, and the two across it 0.85 each on average. These counts move charge from anions to cations, so they compare only between sites with like neighbours, and to about 0.03 electron. In our tests an imbalance of under 0.2 electron followed the gradient poorly. In a few test crystals an s electron was worth about +3.6 mm/s of shift, and a p electron −0.4."]}, "run_times": {"this_property": ["r²SCAN single point with electric field gradients, 2 runs (10 atoms): 28 s (800 k-points) and 39 s (1,872 k-points) on 16 vCPUs.", "r²SCAN single point (10 atoms, 360 k-points): 17 s on 16 vCPUs (AMD EPYC).", "Together these used 22 vCPU-minutes."]}}